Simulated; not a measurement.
{"step": "Si2* → 2 Si*", "face": "CoSi(100)", "about": "Part of a survey of atoms and small clusters of C, B, Si and P, some with N or O, which a precursor or co-reactant might leave in the thermal atomic layer deposition of CoSi on itself. The slab was cut from the crystal at rev-vdW-DF2's lattice (a = 4.419 Å), and is 7.5 Å thick, with its lowest 50% of atoms held and Co and Si outermost. In rev-vdW-DF2 it had the lowest surface energy, by only 1 to 3%, of 29 endings of 6 low-index faces that aren't polar, each in its smallest cell, at chemical potentials midway between those of the film's equilibria with its two neighbouring solids. In rev-vdW-DF2's tests of this slab with Cl, CO and an adatom, a finer k-mesh than the energies' moved an energy of adsorption by up to 0.008 eV (0.5%), a wider cell (where the site was the same) by 0.005 eV (0.3%), and more held layers by 0.01 eV (0.7%), where the percentages are of those energies' mean size. The clean slab has no moment in rev-vdW-DF2, but r²SCAN+rVV10 has a magnetic state that is 20 meV an atom lower, which isn't used.", "method": "Plane-wave PAW DFT in our DFT code. rev-vdW-DF2 made the structures and vibrations, from starts that learned potentials proposed, and r²SCAN+rVV10, optB88-vdW and RPBE are single points on those structures. optB88-vdW is close kin to rev-vdW-DF2, so their agreement shows little, and RPBE has no dispersion, so it binds large fragments too weakly. A star marks what is adsorbed. Each fragment is alone in its cell on a clean face, where a film that grows is crowded and rough. Energies are electronic, with no zero-point energy unless they say so. The slab is Co48Si48, with its lowest 48 atoms held, in a cell of 1.17 nm² by 22.5 Å, with a dipole correction. Its k-mesh is 2×2 shifted for structures and 3×3 for energies, which are extrapolated from a Gaussian smearing of 0.2 eV. Each energy had a search for lower electronic states. rev-vdW-DF2's also tested for a magnet, and the other methods have spin only where it found one. Wavenumbers are with the slab held still, so by the reduced mass the stretch of a bond to one of its atoms is too low, by up to about half where that atom is much the lighter. Reactants and products are each at their lowest found, and apart, from runs that aren't among those timed here. Atoms count as bonded within 1.22 times the sum of their covalent radii plus 0.1 Å, and hollows of different stacking aren't told apart.", "search": "The learned potential PET-MAD began 18 scans and 40 guesses with the bonds half made, and refined the lowest, which it also tried at 24 other places. Another learned potential climbed from 32 copies of the lowest tops. DFT tried 4 of the lowest paths, and a lower one may exist. Moves between sites and conformers are taken to be faster than the step. One calculator jumped between all these structures, which is the likely cause of any warning on its trajectory's energy.", "known_errors": ["Against 15 barriers of small molecules on Ru, Rh, Ir and NiAl, derived from measurements (three are those of functionals that match molecular beams, one of them RPBE), the mean absolute error was 0.41 eV (46% of the mean size) in rev-vdW-DF2, 0.50 (55%) in r²SCAN+rVV10, 0.35 (39%) in optB88-vdW and 0.16 (18%) in RPBE. On average rev-vdW-DF2 put the 7 from the gas 0.56 eV (77%) too low, the 5 splittings on the surface 0.29 eV (31%) too low and the 3 recombinations 0.28 eV (22%) too high. In rev-vdW-DF2, 29 differences between them of over 0.2 eV (0.87 on average) were 58% off, and 86% had the right sign. So rev-vdW-DF2 missed our pass mark (0.2 eV and 25%, with differences under 50% off and 85% right in sign). RPBE met it. Trends between faces are barely tested. No measured case had a halogen, a precursor or a large ligand, or was on Mo or a silicide.", "No measured case had B, Si, P, a bare cluster or a C–C scission, and the error in an energy of formation grows with each atom.", "A random 162 steps were searched again on PET-MAD alone, about three times as hard and from another seed. In rev-vdW-DF2 its top was over 0.1 eV lower (about 14% of a typical barrier) in 24, and that much higher in 11. Only 10 of the lower ones were converged saddles that lead to the products, and those were at most 0.5 eV lower.", "As a test of the program alone, VASP made r²SCAN+rVV10 single points on the same structures for 1099 steps of smaller fragments without spin. Its barriers differed from our DFT code's by a mean 0.004 eV (0.6% of their mean size), and by at most 0.03."], "outcome": "The top is a saddle that was converged on DFT's forces, with a negative curvature along its mode. DFT relaxations from its two sides gave the structures before and after it. Those could stop at 0.05 eV/Å, so either may be a shelf and no true minimum.", "top_above_the_reactants_eV": {"rev-vdW-DF2": 0.29, "r²SCAN+rVV10": 0.35, "optB88-vdW": 0.27, "RPBE": 0.3, "range": "0.08 eV, 26% of their mean size (0.08 eV without RPBE)"}, "reaction_energy_eV": {"rev-vdW-DF2": 0.31, "r²SCAN+rVV10": 0.32, "optB88-vdW": 0.29, "RPBE": 0.33, "range": "0.04 eV, 13% of their mean size (0.03 eV without RPBE)", "signs": "agree"}, "rates": {"about": "By transition-state theory, at kT/h over the highest in free energy of the top and the two sides, with no tunnelling, diffusion or count of equivalent paths. Where two fragments meet, a constant is per site, and is to be multiplied by both coverages. The adsorbate's atoms vibrate harmonically on a rigid slab, with imaginary modes and those under 50 cm⁻¹ raised to that, which understates the entropy of what is loosely bound.", "°C": [200, 300, 400], "forward": {"rev-vdW-DF2_zero_point_change_to_the_top_eV": -0.01, "rev-vdW-DF2_prefactor_over_the_top_at_300_°C_per_s": "4.0e+12", "log10_rate_constant_per_s": {"rev-vdW-DF2": [9.6, 10.2, 10.5], "r²SCAN+rVV10": [9.0, 9.7, 10.1], "optB88-vdW": [9.8, 10.3, 10.7], "RPBE": [9.5, 10.1, 10.5], "range": [0.8, 0.6, 0.6], "range_without_RPBE": [0.8, 0.6, 0.6]}}, "backward": {"rev-vdW-DF2_zero_point_change_to_the_top_eV": -0.01, "rev-vdW-DF2_prefactor_over_the_top_at_300_°C_per_s": "3.2e+12", "log10_rate_constant_per_s": {"rev-vdW-DF2": [12.8, 12.8, 12.8], "r²SCAN+rVV10": [12.3, 12.4, 12.4], "optB88-vdW": [12.7, 12.7, 12.7], "RPBE": [12.9, 12.9, 12.8], "range": [0.6, 0.5, 0.4], "range_without_RPBE": [0.5, 0.4, 0.4]}}}, "in_rev-vdW-DF2": {"apart": {"Si2*": "Si to 2 Co and 2 Si; Si to 3 Co and 2 Si", "Si*": "Si to 3 Co and 2 Si"}, "along_the_path": {"before": {"eV_against_the_top_on_the_structures_mesh": -0.01, "parting_Si1–Si2_Å": 2.88, "bonded": "Si to 3 Co and 2 Si; Si to 2 Co and 2 Si"}, "top": {"eV_against_the_top_on_the_structures_mesh": 0.0, "parting_Si1–Si2_Å": 3.28, "bonded": "Si to 3 Co and 2 Si (×2)"}, "after": {"eV_against_the_top_on_the_structures_mesh": -0.02, "parting_Si1–Si2_Å": 3.96, "bonded": "Si to 3 Co and 2 Si; Si to 2 Co and 3 Si"}}, "at_the_top": {"bonds_to_the_slab_Å": {"Si1–Si(s)": [2.35, 2.46], "Si1–Co(s)": [2.45, 2.55, 2.7], "Si2–Co(s)": [2.32, 2.56, 2.82], "Si2–Si(s)": [2.43, 2.69]}, "bader_charge_e": 0.33, "bader_charges_e": {"Si1": 0.15, "Si2": 0.18}, "work_function_eV": {"clean": 4.79, "with_it": 4.97}, "d_band_centre_of_the_bonded_atoms_when_clean_eV": -1.17, "largest_move_of_a_slab_atom_Å": 0.32, "wavenumbers_cm-1": "16 109 183 209 287 299", "structure_Å": "Si1 0.00 0.00 1.25; Si2 -2.92 1.48 1.29; Co(s) 0.49 -1.61 -0.86; Si(s) -0.57 0.65 -0.93; Si(s) 2.15 -0.10 0.05; Co(s) -1.96 -0.87 0.07; Co(s) 0.98 2.00 0.01; Co(s) -2.68 1.47 -1.01; Si(s) -4.21 -0.13 0.00; Si(s) -1.12 3.08 0.10; Co(s) -5.05 2.04 -0.03"}}, "notes": ["In RPBE the top lies below the reactants or the products, so the barrier is only the rise to the higher of those."], "doubts": ["Some of these results are doubtful; see the notes after them."], "notes_on_the_results": {"doubts": ["On a rigid slab the saddle has no imaginary mode, so its lowest one is left out of the rates."]}, "run_times": ["a search for a fragment's poses with the learned potential PET-MAD (98 atoms): 209 s on 16 vCPUs (AMD EPYC).", "a search for a step's saddles with the learned potential PET-MAD (98 atoms): 443 s on 16 vCPUs (AMD EPYC).", "rev-vdW-DF2 search for a saddle and its ends in our DFT code, with the learned potential PET-MAD choosing the steps, 2 runs (98 atoms): 641 to 1,194 s each on 16 vCPUs (AMD EPYC, Intel Xeon).", "rev-vdW-DF2 relaxation of a slab in our DFT code (96 atoms): 26 s on 16 vCPUs (AMD EPYC).", "rev-vdW-DF2 single point on a slab in our DFT code, with a search for lower electronic states, 3 runs (96 to 98 atoms): 20 to 598 s each on 16 vCPUs (AMD EPYC).", "r²SCAN+rVV10 single point on a slab in our DFT code, with a search for lower electronic states, 2 runs (96 to 98 atoms): 140 to 181 s each on 16 vCPUs (AMD EPYC, Intel Xeon).", "optB88-vdW single point on a slab in our DFT code, with a search for lower electronic states, 2 runs (96 to 98 atoms): 38 to 48 s each on 16 vCPUs (AMD EPYC).", "RPBE single point on a slab in our DFT code, with a search for lower electronic states, 2 runs (96 to 98 atoms): 33 to 48 s each on 16 vCPUs (AMD EPYC).", "searches for saddles and their ends with a learned potential, and not DFT (98 atoms): 20 s on one shared H100.", "rev-vdW-DF2 force constants of an adsorbate by finite differences in our DFT code (98 atoms): 275 s on 16 vCPUs (Intel Xeon)."]}